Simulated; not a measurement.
{"formula": "Ca2MgRh2", "space_group": "P4/mbm", "property": "plasma frequency and Fermi velocity", "method": {"name": "r²SCAN", "program": "The DFT code and BoltzTraP2 26.3.1", "known_error": "In our tests on 28 metals, its plasma frequencies missed the measured ones by 13% in the median and were mostly too high, most of all in the magnets Fe and FeSn, at 1.7 and 2.6 times the measured."}, "notes": ["BoltzTraP2 interpolated the bands from 4221 irreducible k-points. The sums over the Fermi surface are at 300 K, without spin–orbit coupling. The plasma frequency is Drude's, unscreened. All electrons are taken to have one mean free path λ, which isn't calculated. Correlations that make electrons heavier are left out."], "values": {"plasma_frequency_eV": 3.14, "rms_fermi_velocity_1e5_m_per_s": 5.08, "resistivity_times_mean_free_path_1e-16_ohm_m2": 26.5, "lowest_plasma_frequency_eV": 3.11, "highest_plasma_frequency_eV": 3.21, "resistivity_times_mean_free_path_along_best_axis_1e-16_ohm_m2": 25.5, "resistivity_times_mean_free_path_along_worst_axis_1e-16_ohm_m2": 27.1}, "structure": {"cell": {"a": 6.99, "c": 4.339}, "sites": [["Ca", "4g", 0.1696, 0.6696, 0], ["Mg", "2b", 0, 0, 0.5], ["Rh", "4h", 0.3683, 0.8683, 0.5]], "relaxed_in": "r²SCAN", "starting_structure": "a calculated one from the Open Quantum Materials Database"}, "ground_state": {"method": "r²SCAN", "program": "dft", "energy_above_hull_meV_per_atom": 43, "magnetic_order": "none"}, "notes_on_the_results": {"notes": ["The plasma frequency is 3.11 eV in the ab plane and 3.21 along c, with a root mean square of 3.14. On their own k-mesh, these sums have 0.31 states per eV and atom at the Fermi level.", "The resistivity times λ is 27.1 × 10⁻¹⁶ Ω m² in the ab plane and 25.5 along c, with a harmonic mean of 26.5.", "The remaining notes are on the crystal's structure and ground state.", "The crystal lies 43 meV per atom above another structure of this formula, one from OQMD in space group Immm."]}, "run_times": {"this_property": ["r²SCAN single point with band energies (10 atoms, 192 k-points, bands at 48 k-points): 17 s on 4 vCPUs (AMD EPYC).", "r²SCAN single point with band energies, 13 runs (10 atoms, 192 k-points): from 8 s (bands at 110 k-points) to 39 s (bands at 1,407 k-points) on 16 vCPUs (AMD EPYC), summing to 3.5 min.", "BoltzTraP2, band interpolation and Boltzmann transport, 5 runs (10 atoms): from 4 s (7 bands, 110 irreducible k-points) to 20 s (8 bands, 1,631 irreducible k-points) on 4 vCPUs (AMD EPYC), summing to 42 s.", "BoltzTraP2, band interpolation and Boltzmann transport (10 atoms, 8 bands, 4,221 irreducible k-points): 3.3 min on 32 vCPUs (AMD EPYC).", "Together these used 2.7 vCPU-hours."]}}